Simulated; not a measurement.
{"formula": "Cu2Ag7", "space_group": "C2/m", "property": "electric field gradients and quadrupole couplings", "method": {"name": "r²SCAN", "program": "dft", "known_error": "In our tests on 74 crystals, 83 quadrupole couplings of various elements lay typically 10% from the measured ones, and within 25% four times in five, though small ones can be far off."}, "caution": "Some of these results are doubtful; see the notes after them.", "values": {"sites": null}, "structure": {"cell": {"a": 9.6, "b": 2.879, "c": 11.402, "beta": 113.9}, "sites": [["Cu", "4i", 0.3123, 0, 0.4475], ["Ag", "2a", 0, 0, 0], ["Ag", "4i", 0.0104, 0, 0.6395], ["Ag", "4i", 0.3293, 0, 0.1197], ["Ag", "4i", 0.3423, 0, 0.7622]], "relaxed_in": "r²SCAN", "starting_structure": "a calculated one from the Open Quantum Materials Database"}, "ground_state": {"method": "r²SCAN", "program": "dft", "energy_above_hull_meV_per_atom": 52, "magnetic_order": "none"}, "notes_on_the_results": {"notes": ["The gradients are for atoms at rest. Vzz is the tensor's principal value of largest size, in 10²¹ V/m², and η its asymmetry. C_Q is the size of eQVzz/h, for ⁶³Cu, which has spin 3/2 and Q = −220 mb (Stone, IAEA, INDC(NDS)-0833, 2021). A site's number counts its element's sites in the structure's order. None is given as a value, since a gradient at Cu didn't settle.", "The gradient at Cu didn't settle, since its Vzz of about +0.26 changes by 0.07 on a coarser mesh of k-points.", "Vzz at other sites: Ag1 −0.27 (with η = 0.91, so of unsure sign), Ag2 −1.06, Ag3 −0.34, Ag4 −0.72. Vzz at Ag1 and Ag3 is unsure, since it changes much with the k-points.", "At another element's site that isn't called unsure, a coarser mesh of k-points may change the gradient by up to a quarter, or by 0.04 × 10²¹ V/m² where it is small.", "The remaining notes are on the crystal's structure and ground state.", "Another structure of this formula, one from OQMD in space group I4/mmm, lies 16 meV per atom below the crystal."]}, "run_times": {"this_property": ["r²SCAN single point with electric field gradients, 2 runs (9 atoms): 41 s (1,470 k-points) and 68 s (3,136 k-points) on 16 vCPUs (Intel Xeon)."]}}